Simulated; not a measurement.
{"material": "Rh₂Sn on 6H-SiC(0001)", "family": "contacts to silicon carbide", "design": {"semiconductor": "6H-SiC", "face": "(0001)", "contact": "Rh2Sn"}, "name": "Rh₂Sn on 6H-SiC(0001)", "semiconductor": "6H-SiC", "semiconductor_face": "(0001)", "contact": "Rh2Sn", "contact_structure": "relaxed from COD 1522864", "contact_space_group": "Pnma", "spin": "none, so any magnetic order is left out", "terminating_element": null, "segregated_element": null, "method": "Periodic cells of alternating semiconductor and contact, each with two interfaces and its own orientation of the contact, which takes the strain. The learned potential PET-MAD chose each cell's endings and arrangement. Our DFT code then relaxed all but the semiconductor's middle in r²SCAN (PAW, 480 eV). A barrier joins r²SCAN's Fermi level to the bulk's HSE06 band edges through the electrostatic potential in that middle, with spin–orbit coupling in the valence edge. It is the named face's, and the interface energy is the mean of that face's and the opposite one's. The interface energy is against the bulk semiconductor and the strained contact, whose strain energy is the learned potential's, at the chemical potentials given, which are in the middle of any range that is left free, and against the pure element for any added atoms. That with no reservoir has each cell at the potentials that favour it least, of those that the two crystals allow. A relaxation has settled once its forces are under 0.12 eV/Å and the next step promises under 0.03 eV, or once they are under 0.35 eV/Å and two steps have gained under 0.03 eV.", "check_against_measurements": {"summary": "This method failed its comparison with measurements on such contacts. Against 8 published barriers of cleanly laid or reacted contacts on bare 6H-SiC, it was 0.39 eV off (root mean square), and 0.18 eV too high on average. Seven more, on oxygen-covered 3C-SiC, were 0.71 eV too low. Over all 15, the difference between two contacts was 0.51 eV off, which is worse than the 0.41 eV of predicting none, and had the right sign in only 12 of 23 pairs that differ by 0.2 eV or more. Most compounds, and interface energies, are unchecked. The calculated gaps are 0.11 to 0.14 eV under the measured ones in Hara's thesis (Kyoto University). So these values are this method's, and aren't known to be a real contact's.", "properties": {}}, "notes": ["on this polar face the barrier is rough, as the potential's slope in the semiconductor's middle is followed in a straight line to the face", "every interface is clean and at 0 K; the search lets the outer 3 to 4 Å of each crystal mix, which for a reactive metal can take up most or all of the contact, as that may be only 11 Å thick", "the search is short and can miss the lowest arrangement, and the barriers have no image lowering or band bending", "the k-mesh is shifted to leave out the zone's centre, so states at a band's very edge aren't sampled; a negative barrier means that the Fermi level lies in the band, and its size is rough", "VASP supplied the band edges' small steps from the k-mesh to the true extrema, and the spin–orbit shift", "the search could add or remove outer atoms, so the element that meets the contact needn't be the one that usually ends this face"], "caution": "Some of these results are doubtful; see the notes after them.", "electron_barrier_eV": 0.98, "hole_barrier_eV": 1.93, "hse06_band_gap_eV": 2.91, "interface_energy_J_per_m2": 0.75, "interface_energy_with_no_reservoir_J_per_m2": 1.35, "values_are": "means over the cells", "cells_without_a_result": 0, "barrier_standard_error_eV": 0.19, "barrier_standard_error_is": "from the 0.27 eV by which such a contact's cells usually scatter", "chemical_potentials_against_the_elements_eV": {"Si": -0.36, "C": -0.36, "Rh": -0.31, "Sn": -0.62}, "cells": [{"contact_face": "(011)", "contact_strains_percent": [1.5, -3.9], "area_angstrom2": 49.2, "formula": "C54Rh28Si61Sn12", "electron_barrier_eV": 1.01, "hole_barrier_eV": 1.9, "interface_energy_J_per_m2": 0.74, "rough_electron_barrier_at_the_opposite_face_eV": 0.95, "k_mesh": [6, 4, 1], "largest_force_eV_per_angstrom": 0.238, "relaxation_settled": true, "thickest_mixed_layer_angstrom": 0.4, "contact_atoms": 40, "contact_atoms_over_3.6_angstrom_from_the_semiconductors": 26, "structure_from_the_learned_potential": {"lattice_angstrom": [[0.0, 5.329, 0.0], [-9.23, 0.0, 0.0], [2.842, -1.932, 38.022]], "species": ["Rh", "Rh", "Sn", "Sn", "Rh", "Rh", "Rh", "Rh", "Rh", "Rh", "Si", "Si", "Si", "Si", "Si", "Si", "C", "C", "C", "C", "C", "C", "Si", "Si", "Si", "Si", "Si", "Si", "C", "C", "C", "C", "C", "C", "Si", "Si", "Si", "Si", "Si", "Si", "C", "C", "C", "C", "C", "C", "Si", "Si", "Si", "Si", "Si", "Si", "C", "C", "C", "C", "C", "C", "Si", "Si", "Si", "Si", "Si", "Si", "C", "C", "C", "C", "C", "C", "Si", "Si", "Si", "Si", "Si", "Si", "C", "C", "C", "C", "C", "C", "Si", "Si", "Si", "Si", "Si", "Si", "C", "C", "C", "C", "C", "C", "Si", "Si", "Si", "Si", "Si", "Si", "C", "C", "C", "C", "C", "C", "Si", "Si", "Si", "Si", "Si", "Si", "C", "C", "C", "C", "C", "C", "Si", "Si", "Si", "Si", "Si", "Si", "Rh", "Rh", "Si", "Rh", "Rh", "Sn", "Sn", "Sn", "Rh", "Sn", "Rh", "Rh", "Rh", "Rh", "Rh", "Rh", "Rh", "Sn", "Sn", "Sn", "Sn", "Rh", "Rh", "Rh", "Rh", "Rh", "Rh", "Rh", "Rh", "Sn", "Sn"], "cartesian_positions_angstrom": [[-0.543, 3.464, -15.958], [-5.194, 2.765, -15.971], [-5.627, 0.14, -15.944], [-0.99, 0.757, -15.94], [-7.698, 4.466, -13.749], [-3.087, 1.764, -13.744], [-4.638, 4.312, -13.678], [-0.013, 1.844, -13.663], [-1.523, 4.447, -13.662], [-6.113, 1.738, -13.66], [-4.582, 0.816, -12.281], [-6.213, 3.532, -12.266], [-7.704, 0.899, -12.263], [-3.051, 3.524, -12.258], [-1.546, 0.906, -12.256], [-9.201, 3.604, -12.246], [-4.606, 0.881, -10.398], [-6.164, 3.552, -10.39], [-7.696, 0.882, -10.383], [-3.075, 3.541, -10.383], [-1.542, 0.894, -10.382], [-9.226, 3.563, -10.378], [-6.152, 1.769, -9.763], [-4.616, 4.434, -9.759], [-1.541, 4.442, -9.75], [-9.231, 1.778, -9.752], [-3.079, 1.771, -9.745], [-7.692, 4.444, -9.739], [-6.153, 1.774, -7.882], [-4.616, 4.438, -7.88], [-1.54, 4.441, -7.874], [-9.231, 1.777, -7.875], [-3.079, 1.774, -7.871], [-7.692, 4.44, -7.867], [-4.617, 2.663, -7.233], [-7.691, 2.662, -7.232], [-6.152, -0.001, -7.232], [-3.079, -0.002, -7.231], [-1.54, 2.664, -7.231], [-9.232, 0.0, -7.23], [-6.154, 5.329, -5.348], [-7.692, 2.663, -5.348], [-3.079, 5.328, -5.347], [-4.617, 2.664, -5.348], [-0.002, -0.0, -5.346], [-1.54, 2.664, -5.347], [-7.692, 4.44, -4.716], [-0.001, 1.776, -4.715], [-4.616, 4.44, -4.715], [-6.154, 1.776, -4.715], [-1.54, 4.44, -4.715], [-3.078, 1.776, -4.716], [-7.692, 4.441, -2.831], [0.0, 1.776, -2.831], [-4.615, 4.441, -2.831], [-6.153, 1.776, -2.831], [-1.538, 4.441, -2.831], [-3.077, 1.776, -2.831], [0.0, 3.553, -2.204], [-1.538, 0.888, -2.204], [-6.153, 3.553, -2.204], [-7.692, 0.888, -2.204], [-3.077, 3.553, -2.204], [-4.615, 0.888, -2.204], [0.0, 3.553, -0.317], [-1.538, 0.888, -0.317], [-6.153, 3.553, -0.317], [-7.692, 0.888, -0.317], [-3.077, 3.553, -0.317], [-4.615, 0.888, -0.317], [-6.153, 5.329, 0.314], [-7.692, 2.664, 0.314], [-3.077, 5.329, 0.314], [-4.615, 2.664, 0.314], [0.0, 0.0, 0.314], [-1.538, 2.664, 0.314], [-6.153, 5.329, 2.206], [-7.692, 2.664, 2.206], [-3.077, 5.329, 2.206], [-4.615, 2.664, 2.206], [0.0, 0.0, 2.206], [-1.538, 2.664, 2.206], [0.0, 3.553, 2.831], [-1.538, 0.888, 2.831], [-6.153, 3.553, 2.831], [-7.692, 0.888, 2.831], [-3.077, 3.553, 2.831], [-4.615, 0.888, 2.831], [-0.003, 3.56, 4.721], [-1.542, 0.888, 4.726], [-6.149, 3.558, 4.722], [-7.691, 0.895, 4.72], [-3.077, 3.544, 4.727], [-4.611, 0.887, 4.727], [-7.69, 4.446, 5.332], [-0.005, 1.783, 5.333], [-4.605, 4.44, 5.35], [-6.148, 1.782, 5.337], [-1.548, 4.44, 5.348], [-3.078, 1.769, 5.365], [-7.691, 4.45, 7.224], [-0.008, 1.787, 7.226], [-6.145, 1.787, 7.233], [-1.557, 4.44, 7.244], [-4.597, 4.44, 7.248], [-3.078, 1.762, 7.281], [-7.692, 2.668, 7.813], [-0.022, 5.332, 7.827], [-6.131, 5.331, 7.833], [-1.544, 2.675, 7.876], [-4.61, 2.677, 7.887], [-3.077, 5.312, 7.939], [-0.031, 5.336, 9.7], [-6.122, 5.333, 9.708], [-7.692, 2.694, 9.718], [-1.54, 2.669, 9.792], [-4.615, 2.674, 9.811], [-3.08, 5.268, 9.856], [-7.69, 4.499, 10.248], [-0.002, 1.763, 10.296], [-6.156, 1.759, 10.303], [-3.074, 1.77, 10.359], [-1.453, 4.408, 10.568], [-4.702, 4.416, 10.602], [-7.702, 2.386, 12.013], [-3.056, 0.256, 12.112], [-7.758, 5.124, 12.449], [-0.66, 4.069, 12.889], [-5.558, 4.233, 12.984], [-5.155, 1.597, 13.182], [-0.811, 1.401, 13.294], [-3.069, 4.186, 14.39], [-7.46, 0.891, 14.462], [-7.697, 3.573, 14.624], [-2.986, 1.605, 14.728], [-0.79, 5.088, 15.668], [-5.415, 2.698, 15.691], [-5.083, 0.027, 15.836], [-0.451, 2.402, 15.873], [-2.947, 3.5, 16.944], [-7.62, 4.235, 17.119], [-7.361, 1.483, 17.128], [-2.729, 0.89, 17.201], [-0.641, 3.607, 18.301], [-5.19, 4.114, 18.229], [-0.359, 0.876, 18.446], [-5.012, 1.514, 18.408], [-2.878, 4.948, 19.515], [-7.497, 2.721, 19.528], [-7.14, 0.043, 19.679], [-2.553, 2.307, 19.672], [-5.087, 3.482, 20.784], [-0.475, 4.191, 20.865], [-0.107, 1.506, 21.044], [-4.732, 0.844, 20.988]]}, "structure_relaxed_in_r2scan": {"lattice_angstrom": [[0.0, 5.329, 0.0], [-9.23, 0.0, 0.0], [2.721, -1.923, 38.013]], "species": ["Rh", "Rh", "Sn", "Sn", "Rh", "Rh", "Rh", "Rh", "Rh", "Rh", "Si", "Si", "Si", "Si", "Si", "Si", "C", "C", "C", "C", "C", "C", "Si", "Si", "Si", "Si", "Si", "Si", "C", "C", "C", "C", "C", "C", "Si", "Si", "Si", "Si", "Si", "Si", "C", "C", "C", "C", "C", "C", "Si", "Si", "Si", "Si", "Si", "Si", "C", "C", "C", "C", "C", "C", "Si", "Si", "Si", "Si", "Si", "Si", "C", "C", "C", "C", "C", "C", "Si", "Si", "Si", "Si", "Si", "Si", "C", "C", "C", "C", "C", "C", "Si", "Si", "Si", "Si", "Si", "Si", "C", "C", "C", "C", "C", "C", "Si", "Si", "Si", "Si", "Si", "Si", "C", "C", "C", "C", "C", "C", "Si", "Si", "Si", "Si", "Si", "Si", "C", "C", "C", "C", "C", "C", "Si", "Si", "Si", "Si", "Si", "Si", "Rh", "Rh", "Si", "Rh", "Rh", "Sn", "Sn", "Sn", "Rh", "Sn", "Rh", "Rh", "Rh", "Rh", "Rh", "Rh", "Rh", "Sn", "Sn", "Sn", "Sn", "Rh", "Rh", "Rh", "Rh", "Rh", "Rh", "Rh", "Rh", "Sn", "Sn"], "cartesian_positions_angstrom": [[-0.445, 3.518, -15.967], [-5.093, 2.715, -15.992], [-5.467, 0.112, -15.91], [-0.826, 0.788, -15.922], [-7.718, 4.509, -13.74], [-3.132, 1.74, -13.736], [-4.67, 4.195, -13.67], [-0.063, 1.906, -13.634], [-1.498, 4.491, -13.666], [-6.076, 1.692, -13.659], [-4.587, 0.741, -12.289], [-6.268, 3.503, -12.269], [-7.726, 0.943, -12.27], [-3.026, 3.535, -12.273], [-1.562, 0.928, -12.246], [-9.209, 3.636, -12.22], [-4.612, 0.869, -10.4], [-6.18, 3.547, -10.386], [-7.707, 0.886, -10.38], [-3.073, 3.538, -10.385], [-1.547, 0.896, -10.369], [-9.231, 3.575, -10.354], [-6.158, 1.765, -9.778], [-4.622, 4.425, -9.777], [-1.549, 4.447, -9.751], [-9.236, 1.783, -9.757], [-3.086, 1.77, -9.757], [-7.697, 4.451, -9.74], [-6.156, 1.773, -7.881], [-4.62, 4.435, -7.881], [-1.545, 4.443, -7.866], [-9.234, 1.78, -7.869], [-3.084, 1.775, -7.87], [-7.694, 4.444, -7.86], [-4.621, 2.663, -7.242], [-7.693, 2.664, -7.239], [-6.154, 0.0, -7.239], [-3.084, -0.002, -7.239], [-1.543, 2.665, -7.237], [-9.235, 0.003, -7.234], [-6.153, 5.33, -5.345], [-7.692, 2.664, -5.345], [-3.081, 5.329, -5.345], [-4.618, 2.665, -5.347], [-0.003, 0.001, -5.342], [-1.542, 2.664, -5.344], [-7.692, 4.441, -4.72], [-0.002, 1.777, -4.719], [-4.617, 4.44, -4.718], [-6.155, 1.776, -4.719], [-1.541, 4.441, -4.719], [-3.08, 1.776, -4.719], [-7.692, 4.441, -2.831], [0.0, 1.776, -2.831], [-4.615, 4.441, -2.831], [-6.153, 1.776, -2.831], [-1.538, 4.441, -2.831], [-3.077, 1.776, -2.831], [0.0, 3.553, -2.204], [-1.538, 0.888, -2.204], [-6.153, 3.553, -2.204], [-7.692, 0.888, -2.204], [-3.077, 3.553, -2.204], [-4.615, 0.888, -2.204], [0.0, 3.553, -0.317], [-1.538, 0.888, -0.317], [-6.153, 3.553, -0.317], [-7.692, 0.888, -0.317], [-3.077, 3.553, -0.317], [-4.615, 0.888, -0.317], [-6.153, 5.329, 0.314], [-7.692, 2.664, 0.314], [-3.077, 5.329, 0.314], [-4.615, 2.664, 0.314], [0.0, 0.0, 0.314], [-1.538, 2.664, 0.314], [-6.153, 5.329, 2.206], [-7.692, 2.664, 2.206], [-3.077, 5.329, 2.206], [-4.615, 2.664, 2.206], [0.0, 0.0, 2.206], [-1.538, 2.664, 2.206], [0.0, 3.553, 2.831], [-1.538, 0.888, 2.831], [-6.153, 3.553, 2.831], [-7.692, 0.888, 2.831], [-3.077, 3.553, 2.831], [-4.615, 0.888, 2.831], [-0.003, 3.559, 4.716], [-1.541, 0.89, 4.721], [-6.149, 3.558, 4.717], [-7.69, 0.896, 4.716], [-3.076, 3.547, 4.719], [-4.612, 0.889, 4.721], [-7.69, 4.447, 5.336], [-0.003, 1.784, 5.339], [-4.605, 4.442, 5.351], [-6.148, 1.784, 5.342], [-1.547, 4.442, 5.349], [-3.077, 1.772, 5.363], [-7.69, 4.454, 7.22], [-0.005, 1.788, 7.222], [-6.145, 1.788, 7.228], [-1.554, 4.442, 7.235], [-4.597, 4.442, 7.239], [-3.078, 1.768, 7.265], [-7.691, 2.673, 7.825], [-0.021, 5.336, 7.838], [-6.129, 5.334, 7.844], [-1.544, 2.675, 7.88], [-4.608, 2.679, 7.89], [-3.075, 5.318, 7.934], [-0.029, 5.346, 9.7], [-6.12, 5.341, 9.707], [-7.691, 2.713, 9.724], [-1.537, 2.664, 9.786], [-4.616, 2.671, 9.806], [-3.074, 5.274, 9.84], [-7.693, 4.516, 10.261], [0.007, 1.771, 10.324], [-6.162, 1.765, 10.319], [-3.074, 1.766, 10.369], [-1.454, 4.403, 10.557], [-4.694, 4.417, 10.586], [-7.69, 2.207, 12.108], [-3.062, 0.231, 12.108], [-7.726, 5.077, 12.459], [-0.663, 4.005, 12.901], [-5.556, 4.141, 13.04], [-5.181, 1.484, 13.204], [-0.846, 1.332, 13.284], [-3.063, 4.174, 14.373], [-7.54, 0.801, 14.561], [-7.712, 3.492, 14.601], [-3.004, 1.604, 14.722], [-0.848, 5.063, 15.675], [-5.446, 2.666, 15.684], [-5.059, -0.003, 15.851], [-0.433, 2.373, 15.893], [-2.955, 3.482, 16.934], [-7.608, 4.244, 17.068], [-7.349, 1.492, 17.18], [-2.724, 0.877, 17.197], [-0.631, 3.596, 18.285], [-5.193, 4.133, 18.235], [-0.36, 0.869, 18.474], [-4.977, 1.536, 18.416], [-2.876, 4.944, 19.511], [-7.495, 2.753, 19.536], [-7.107, 0.063, 19.681], [-2.526, 2.309, 19.681], [-5.04, 3.472, 20.77], [-0.441, 4.216, 20.835], [-0.121, 1.531, 21.058], [-4.754, 0.832, 20.999]]}}, {"contact_face": "(001)", "contact_strains_percent": [-2.9, -3.9], "area_angstrom2": 65.6, "formula": "C72Rh39Si83Sn18", "electron_barrier_eV": 0.94, "hole_barrier_eV": 1.97, "interface_energy_J_per_m2": 0.76, "rough_electron_barrier_at_the_opposite_face_eV": 0.95, "k_mesh": [6, 2, 1], "largest_force_eV_per_angstrom": 0.076, "relaxation_settled": true, "thickest_mixed_layer_angstrom": 1.7, "contact_atoms": 57, "contact_atoms_over_3.6_angstrom_from_the_semiconductors": 30, "structure_from_the_learned_potential": {"lattice_angstrom": [[0.0, 5.329, 0.0], [-12.307, 0.0, 0.0], [0.451, -1.173, 39.362]], "species": ["Sn", "Sn", "Sn", "Rh", "Rh", "Rh", "Rh", "Rh", "Sn", "Sn", "Sn", "Si", "Rh", "Rh", "Rh", "Rh", "Rh", "Rh", "Rh", "Si", "Si", "Si", "Si", "Si", "Si", "Si", "Si", "C", "C", "C", "C", "C", "C", "C", "C", "Si", "Si", "Si", "Si", "Si", "Si", "Si", "Si", "C", "C", "C", "C", "C", "C", "C", "C", "Si", "Si", "Si", "Si", "Si", "Si", "Si", "Si", "C", "C", "C", "C", "C", "C", "C", "C", "Si", "Si", "Si", "Si", "Si", "Si", "Si", "Si", "C", "C", "C", "C", "C", "C", "C", "C", "Si", "Si", "Si", "Si", "Si", "Si", "Si", "Si", "C", "C", "C", "C", "C", "C", "C", "C", "Si", "Si", "Si", "Si", "Si", "Si", "Si", "Si", "C", "C", "C", "C", "C", "C", "C", "C", "Si", "Si", "Si", "Si", "Si", "Si", "Si", "Si", "C", "C", "C", "C", "C", "C", "C", "C", "Si", "Si", "Si", "Si", "Si", "Si", "Si", "Si", "C", "C", "C", "C", "C", "C", "C", "C", "Si", "Si", "Si", "Si", "Si", "Si", "Si", "Si", "C", "C", "C", "C", "C", "C", "C", "C", "Si", "Si", "Si", "Si", "Si", "Si", "Si", "Si", "Rh", "Rh", "Rh", "Si", "Si", "Rh", "Sn", "Sn", "Rh", "Sn", "Rh", "Rh", "Rh", "Rh", "Sn", "Sn", "Sn", "Rh", "Rh", "Rh", "Rh", "Rh", "Rh", "Sn", "Sn", "Sn", "Rh", "Rh", "Rh", "Rh", "Rh", "Rh", "Sn", "Sn", "Sn", "Rh", "Rh", "Rh", "Rh", "Rh", "Rh"], "cartesian_positions_angstrom": [[-7.696, 3.059, -17.717], [-11.917, 3.05, -17.483], [-3.472, 3.058, -17.507], [-11.753, 0.296, -17.296], [-3.637, 0.298, -17.298], [-7.689, 0.358, -17.298], [-5.656, 3.882, -16.169], [-9.73, 3.885, -16.165], [-1.543, 0.617, -15.874], [-5.571, 1.253, -15.85], [-9.815, 1.251, -15.852], [-7.691, 4.385, -15.251], [-3.21, 0.028, -13.726], [-12.169, 0.028, -13.726], [-1.535, 2.646, -13.714], [-4.769, 2.729, -13.676], [-10.61, 2.732, -13.674], [-9.148, 5.265, -13.579], [-6.223, 5.258, -13.582], [-1.536, 0.841, -12.347], [-3.119, 3.534, -12.317], [-12.261, 3.535, -12.316], [-4.68, 0.958, -12.218], [-10.7, 0.959, -12.219], [-7.686, 1.113, -12.204], [-8.968, 3.405, -12.212], [-6.419, 3.396, -12.212], [-1.539, 0.881, -10.45], [-3.082, 3.553, -10.429], [-12.304, 3.554, -10.428], [-10.763, 0.894, -10.366], [-4.62, 0.894, -10.365], [-6.166, 3.541, -10.352], [-7.691, 0.891, -10.334], [-9.217, 3.542, -10.352], [-1.54, 4.437, -9.798], [-12.313, 1.778, -9.782], [-3.072, 1.779, -9.781], [-4.624, 4.433, -9.773], [-10.761, 4.433, -9.774], [-9.223, 1.777, -9.713], [-7.692, 4.441, -9.724], [-6.161, 1.777, -9.712], [-3.071, 1.778, -7.894], [-1.539, 4.442, -7.906], [-12.313, 1.779, -7.896], [-4.613, 4.438, -7.884], [-10.773, 4.439, -7.885], [-9.234, 1.772, -7.843], [-6.151, 1.773, -7.843], [-7.693, 4.44, -7.846], [-1.539, 2.668, -7.249], [-3.075, 0.0, -7.251], [-10.775, 2.665, -7.236], [-12.311, 0.002, -7.251], [-4.609, 2.664, -7.234], [-6.151, -0.005, -7.222], [-7.693, 2.662, -7.213], [-9.236, -0.006, -7.222], [-9.235, -0.004, -5.337], [-10.774, 2.666, -5.346], [-6.151, 5.325, -5.337], [-7.693, 2.663, -5.332], [-3.076, 5.33, -5.357], [-4.61, 2.665, -5.345], [-0.004, 0.002, -5.357], [-1.539, 2.668, -5.356], [-10.774, 4.441, -4.716], [-0.003, 1.777, -4.72], [-7.693, 4.44, -4.712], [-9.234, 1.775, -4.714], [-4.612, 4.441, -4.716], [-6.15, 1.775, -4.714], [-1.539, 4.443, -4.721], [-3.074, 1.776, -4.719], [-10.768, 4.441, -2.831], [0.0, 1.776, -2.831], [-7.692, 4.441, -2.831], [-9.23, 1.776, -2.831], [-4.615, 4.441, -2.831], [-6.153, 1.776, -2.831], [-1.538, 4.441, -2.831], [-3.077, 1.776, -2.831], [0.0, 3.553, -2.204], [-1.538, 0.888, -2.204], [-9.23, 3.553, -2.204], [-10.768, 0.888, -2.204], [-6.153, 3.553, -2.204], [-7.692, 0.888, -2.204], [-3.077, 3.553, -2.204], [-4.615, 0.888, -2.204], [0.0, 3.553, -0.317], [-1.538, 0.888, -0.317], [-9.23, 3.553, -0.317], [-10.768, 0.888, -0.317], [-6.153, 3.553, -0.317], [-7.692, 0.888, -0.317], [-3.077, 3.553, -0.317], [-4.615, 0.888, -0.317], [-9.23, 0.0, 0.314], [-10.768, 2.664, 0.314], [-6.153, 5.329, 0.314], [-7.692, 2.664, 0.314], [-3.077, 5.329, 0.314], [-4.615, 2.664, 0.314], [0.0, 0.0, 0.314], [-1.538, 2.664, 0.314], [-9.23, 0.0, 2.206], [-10.768, 2.664, 2.206], [-6.153, 5.329, 2.206], [-7.692, 2.664, 2.206], [-3.077, 5.329, 2.206], [-4.615, 2.664, 2.206], [0.0, 0.0, 2.206], [-1.538, 2.664, 2.206], [0.0, 3.553, 2.831], [-1.538, 0.888, 2.831], [-9.23, 3.553, 2.831], [-10.768, 0.888, 2.831], [-6.153, 3.553, 2.831], [-7.692, 0.888, 2.831], [-3.077, 3.553, 2.831], [-4.615, 0.888, 2.831], [0.006, 3.556, 4.723], [-1.531, 0.893, 4.719], [-9.23, 3.54, 4.729], [-10.762, 0.886, 4.732], [-6.162, 3.554, 4.721], [-7.697, 0.882, 4.731], [-3.077, 3.56, 4.712], [-4.62, 0.896, 4.715], [-10.756, 4.438, 5.352], [0.008, 1.782, 5.345], [-7.704, 4.434, 5.36], [-9.226, 1.768, 5.379], [-4.622, 4.447, 5.328], [-6.163, 1.78, 5.349], [-1.536, 4.443, 5.334], [-3.076, 1.782, 5.322], [-4.627, 4.454, 7.205], [-3.074, 1.785, 7.204], [-1.536, 4.443, 7.229], [-12.296, 1.786, 7.246], [-10.749, 4.44, 7.25], [-6.162, 1.782, 7.242], [-7.714, 4.428, 7.258], [-9.222, 1.762, 7.303], [-1.549, 2.661, 7.832], [-3.093, 5.343, 7.82], [-12.284, 5.325, 7.834], [-4.611, 2.679, 7.825], [-6.179, 5.322, 7.845], [-10.754, 2.681, 7.893], [-9.228, 5.308, 7.948], [-7.68, 2.669, 7.926], [-1.569, 2.682, 9.727], [-12.277, 5.329, 9.711], [-3.107, 0.02, 9.71], [-6.2, 5.302, 9.707], [-4.606, 2.692, 9.695], [-10.751, 2.69, 9.816], [-9.234, 5.271, 9.885], [-7.656, 2.657, 9.877], [-1.555, 4.495, 10.25], [-12.298, 1.767, 10.25], [-3.168, 1.751, 10.441], [-4.652, 4.485, 10.341], [-6.068, 1.725, 10.368], [-9.219, 1.774, 10.388], [-10.845, 4.437, 10.613], [-7.643, 4.423, 10.611], [-1.366, 2.543, 11.95], [-9.385, 0.408, 12.225], [-5.037, 0.84, 12.346], [-1.303, 5.029, 12.49], [-5.061, 3.669, 12.626], [-7.216, 4.331, 13.085], [-11.409, 1.684, 13.289], [-7.369, 1.745, 13.263], [-11.531, 4.285, 13.076], [-3.08, 1.757, 13.738], [-3.116, 4.414, 13.816], [-5.34, 2.661, 14.768], [-9.36, 2.616, 14.706], [-0.965, 2.681, 14.877], [-9.352, 5.149, 14.971], [-5.3, 5.226, 15.232], [-0.988, 5.229, 15.328], [-3.164, 1.124, 16.267], [-7.358, 1.196, 16.093], [-11.257, 1.232, 16.199], [-3.14, 3.795, 16.621], [-7.298, 3.862, 16.47], [-11.303, 3.89, 16.511], [-5.233, 2.57, 17.586], [-9.309, 2.586, 17.575], [-1.047, 2.576, 17.627], [-5.201, 5.308, 17.921], [-9.308, 5.324, 17.831], [-1.072, 5.325, 17.955], [-3.144, 1.796, 19.084], [-7.267, 1.778, 18.996], [-11.333, 1.765, 19.123], [-3.13, 4.524, 19.342], [-7.274, 4.522, 19.288], [-11.336, 4.504, 19.331], [-5.201, 3.29, 20.354], [-9.303, 3.263, 20.376], [-1.082, 3.21, 20.44], [-5.149, 0.632, 20.759], [-9.329, 0.606, 20.752], [-1.089, 0.534, 20.786]]}, "structure_relaxed_in_r2scan": {"lattice_angstrom": [[0.0, 5.329, 0.0], [-12.307, 0.0, 0.0], [0.443, -1.223, 39.373]], "species": ["Sn", "Sn", "Sn", "Rh", "Rh", "Rh", "Rh", "Rh", "Sn", "Sn", "Sn", "Si", "Rh", "Rh", "Rh", "Rh", "Rh", "Rh", "Rh", "Si", "Si", "Si", "Si", "Si", "Si", "Si", "Si", "C", "C", "C", "C", "C", "C", "C", "C", "Si", "Si", "Si", "Si", "Si", "Si", "Si", "Si", "C", "C", "C", "C", "C", "C", "C", "C", "Si", "Si", "Si", "Si", "Si", "Si", "Si", "Si", "C", "C", "C", "C", "C", "C", "C", "C", "Si", "Si", "Si", "Si", "Si", "Si", "Si", "Si", "C", "C", "C", "C", "C", "C", "C", "C", "Si", "Si", "Si", "Si", "Si", "Si", "Si", "Si", "C", "C", "C", "C", "C", "C", "C", "C", "Si", "Si", "Si", "Si", "Si", "Si", "Si", "Si", "C", "C", "C", "C", "C", "C", "C", "C", "Si", "Si", "Si", "Si", "Si", "Si", "Si", "Si", "C", "C", "C", "C", "C", "C", "C", "C", "Si", "Si", "Si", "Si", "Si", "Si", "Si", "Si", "C", "C", "C", "C", "C", "C", "C", "C", "Si", "Si", "Si", "Si", "Si", "Si", "Si", "Si", "C", "C", "C", "C", "C", "C", "C", "C", "Si", "Si", "Si", "Si", "Si", "Si", "Si", "Si", "Rh", "Rh", "Rh", "Si", "Si", "Rh", "Sn", "Sn", "Rh", "Sn", "Rh", "Rh", "Rh", "Rh", "Sn", "Sn", "Sn", "Rh", "Rh", "Rh", "Rh", "Rh", "Rh", "Sn", "Sn", "Sn", "Rh", "Rh", "Rh", "Rh", "Rh", "Rh", "Sn", "Sn", "Sn", "Rh", "Rh", "Rh", "Rh", "Rh", "Rh"], "cartesian_positions_angstrom": [[-7.698, 3.102, -17.711], [-11.917, 3.126, -17.516], [-3.459, 3.123, -17.512], [-11.792, 0.365, -17.336], [-3.594, 0.353, -17.32], [-7.694, 0.401, -17.281], [-5.66, 3.942, -16.163], [-9.725, 3.946, -16.156], [-1.537, 0.777, -15.856], [-5.533, 1.296, -15.847], [-9.858, 1.3, -15.85], [-7.691, 4.399, -15.254], [-3.268, -0.0, -13.75], [-12.111, -0.003, -13.748], [-1.539, 2.508, -13.688], [-4.78, 2.753, -13.66], [-10.604, 2.756, -13.659], [-9.148, 5.265, -13.584], [-6.237, 5.264, -13.584], [-1.538, 0.743, -12.345], [-3.07, 3.513, -12.328], [-12.316, 3.512, -12.327], [-4.662, 0.978, -12.236], [-10.72, 0.982, -12.235], [-7.692, 1.096, -12.208], [-9.0, 3.408, -12.208], [-6.384, 3.407, -12.208], [-1.538, 0.852, -10.439], [-3.082, 3.539, -10.425], [-12.302, 3.54, -10.424], [-10.761, 0.887, -10.374], [-4.623, 0.886, -10.374], [-6.176, 3.541, -10.344], [-7.692, 0.9, -10.33], [-9.208, 3.541, -10.344], [-1.539, 4.419, -9.788], [-12.316, 1.764, -9.788], [-3.068, 1.764, -9.789], [-4.618, 4.426, -9.783], [-10.766, 4.427, -9.783], [-9.228, 1.774, -9.712], [-7.692, 4.447, -9.72], [-6.156, 1.774, -9.712], [-3.071, 1.771, -7.892], [-1.539, 4.432, -7.892], [-12.313, 1.771, -7.892], [-4.614, 4.434, -7.884], [-10.77, 4.434, -7.884], [-9.235, 1.771, -7.84], [-6.149, 1.771, -7.84], [-7.692, 4.441, -7.842], [-1.539, 2.659, -7.25], [-3.075, -0.006, -7.254], [-10.778, 2.662, -7.239], [-12.31, -0.006, -7.254], [-4.606, 2.662, -7.239], [-6.147, -0.007, -7.225], [-7.692, 2.662, -7.217], [-9.237, -0.007, -7.225], [-9.234, -0.004, -5.337], [-10.774, 2.664, -5.345], [-6.15, 5.324, -5.337], [-7.692, 2.661, -5.332], [-3.075, 5.328, -5.355], [-4.61, 2.664, -5.345], [-0.002, -0.001, -5.354], [-1.539, 2.663, -5.353], [-10.773, 4.439, -4.718], [-0.003, 1.774, -4.721], [-7.692, 4.439, -4.714], [-9.234, 1.774, -4.716], [-4.611, 4.439, -4.718], [-6.15, 1.774, -4.716], [-1.539, 4.44, -4.724], [-3.074, 1.774, -4.721], [-10.768, 4.441, -2.831], [0.0, 1.776, -2.831], [-7.692, 4.441, -2.831], [-9.23, 1.776, -2.831], [-4.615, 4.441, -2.831], [-6.153, 1.776, -2.831], [-1.538, 4.441, -2.831], [-3.077, 1.776, -2.831], [0.0, 3.553, -2.204], [-1.538, 0.888, -2.204], [-9.23, 3.553, -2.204], [-10.768, 0.888, -2.204], [-6.153, 3.553, -2.204], [-7.692, 0.888, -2.204], [-3.077, 3.553, -2.204], [-4.615, 0.888, -2.204], [0.0, 3.553, -0.317], [-1.538, 0.888, -0.317], [-9.23, 3.553, -0.317], [-10.768, 0.888, -0.317], [-6.153, 3.553, -0.317], [-7.692, 0.888, -0.317], [-3.077, 3.553, -0.317], [-4.615, 0.888, -0.317], [-9.23, 0.0, 0.314], [-10.768, 2.664, 0.314], [-6.153, 5.329, 0.314], [-7.692, 2.664, 0.314], [-3.077, 5.329, 0.314], [-4.615, 2.664, 0.314], [0.0, 0.0, 0.314], [-1.538, 2.664, 0.314], [-9.23, 0.0, 2.206], [-10.768, 2.664, 2.206], [-6.153, 5.329, 2.206], [-7.692, 2.664, 2.206], [-3.077, 5.329, 2.206], [-4.615, 2.664, 2.206], [0.0, 0.0, 2.206], [-1.538, 2.664, 2.206], [0.0, 3.553, 2.831], [-1.538, 0.888, 2.831], [-9.23, 3.553, 2.831], [-10.768, 0.888, 2.831], [-6.153, 3.553, 2.831], [-7.692, 0.888, 2.831], [-3.077, 3.553, 2.831], [-4.615, 0.888, 2.831], [0.006, 3.556, 4.718], [-1.532, 0.893, 4.717], [-9.229, 3.543, 4.722], [-10.761, 0.888, 4.727], [-6.159, 3.554, 4.719], [-7.693, 0.883, 4.729], [-3.076, 3.559, 4.712], [-4.619, 0.895, 4.714], [-10.756, 4.439, 5.349], [0.01, 1.782, 5.344], [-7.7, 4.433, 5.358], [-9.223, 1.771, 5.372], [-4.621, 4.447, 5.331], [-6.159, 1.781, 5.352], [-1.535, 4.444, 5.334], [-3.076, 1.782, 5.326], [-4.624, 4.452, 7.206], [-3.073, 1.785, 7.207], [-1.533, 4.448, 7.223], [-12.292, 1.787, 7.238], [-10.749, 4.439, 7.237], [-6.156, 1.782, 7.246], [-7.708, 4.427, 7.25], [-9.218, 1.768, 7.284], [-1.541, 2.666, 7.831], [-3.09, 5.341, 7.824], [-12.278, 5.328, 7.839], [-4.608, 2.681, 7.836], [-6.177, 5.322, 7.852], [-10.747, 2.681, 7.894], [-9.227, 5.313, 7.925], [-7.68, 2.667, 7.932], [-1.551, 2.696, 9.716], [-12.272, 5.334, 9.71], [-3.106, 0.022, 9.712], [-6.201, 5.302, 9.716], [-4.6, 2.696, 9.717], [-10.741, 2.685, 9.818], [-9.233, 5.275, 9.844], [-7.658, 2.647, 9.878], [-1.546, 4.513, 10.25], [-12.286, 1.77, 10.256], [-3.129, 1.767, 10.41], [-4.651, 4.484, 10.343], [-6.07, 1.719, 10.409], [-9.218, 1.752, 10.404], [-10.827, 4.443, 10.603], [-7.664, 4.423, 10.596], [-1.386, 2.518, 11.925], [-9.398, 0.413, 12.268], [-5.091, 0.786, 12.39], [-1.295, 4.973, 12.499], [-5.076, 3.669, 12.659], [-7.248, 4.276, 13.084], [-11.43, 1.673, 13.334], [-7.378, 1.696, 13.314], [-11.523, 4.268, 13.101], [-3.086, 1.696, 13.681], [-3.122, 4.356, 13.82], [-5.321, 2.629, 14.771], [-9.36, 2.636, 14.702], [-1.019, 2.678, 14.891], [-9.364, 5.155, 15.024], [-5.292, 5.204, 15.247], [-1.001, 5.224, 15.349], [-3.17, 1.15, 16.246], [-7.349, 1.195, 16.104], [-11.273, 1.226, 16.194], [-3.151, 3.818, 16.63], [-7.289, 3.863, 16.468], [-11.323, 3.88, 16.543], [-5.246, 2.58, 17.601], [-9.294, 2.586, 17.551], [-1.068, 2.582, 17.622], [-5.204, 5.321, 17.931], [-9.301, 5.328, 17.878], [-1.101, 5.343, 17.968], [-3.158, 1.803, 19.08], [-7.272, 1.765, 19.014], [-11.332, 1.772, 19.076], [-3.15, 4.535, 19.365], [-7.269, 4.522, 19.319], [-11.344, 4.518, 19.33], [-5.211, 3.293, 20.369], [-9.314, 3.268, 20.365], [-1.084, 3.224, 20.389], [-5.161, 0.64, 20.801], [-9.334, 0.618, 20.776], [-1.097, 0.574, 20.744]]}}], "notes_on_the_results": {"notes": ["in 1 of its 2 cells the two crystals have mixed, so the interface isn't abrupt: the barrier there is that of the mixed layer found, and not of the contact's own crystal and face, and the interface energy includes the heat of that reaction, as far as this thin cell and short search let it go", "the search could add or remove atoms at the chemical potentials given, as if from a reservoir, and the interface energy includes what that gained; had the two crystals been their only source, with pure elements left over, the same cells would give 1.35 J/m², or less if those elements reacted in turn"]}, "run_times": ["structure search with the learned potential PET-MAD, 2 runs (155 to 212 atoms): 891 to 1,198 s each on 16 vCPUs (AMD EPYC).", "r²SCAN relaxation in our DFT code, 2 runs (155 to 212 atoms): 410 to 641 s each on 16 vCPUs (Intel Xeon).", "r²SCAN single point in our DFT code (155 atoms): 1,230 s on 16 vCPUs (Intel Xeon).", "r²SCAN single point in our DFT code (212 atoms): 204 s on 16 vCPUs (Intel Xeon)."]}